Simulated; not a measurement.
{"formula": "NdN", "space_group": "Fm-3m", "property": "relaxed structure and ground state", "method": {"name": "r²SCAN+rVV10", "program": "our DFT code", "in_general": "The crystal is relaxed with density functional theory in our DFT code, a plane-wave PAW code, using r²SCAN+rVV10, with spin. That is r²SCAN, a meta-GGA functional, with the nonlocal rVV10 term for dispersion forces. DFT starts from a learned potential's guess (PET-MAD or PET-OMat) where that lies near the starting structure, and from the starting structure too where the guess goes far. A few collinear magnetic orders are tried wherever a moment survives, and the relaxation keeps the starting symmetry unless such an order lowers it. All this is at 0 K, for perfectly ordered crystals, without zero-point energy, spin–orbit coupling or a Hubbard U.", "caveats": ["Holding 4f in the core leaves false steps in formation energy. Beyond La's own error against measurement, our sesquioxides in plain r²SCAN are bound too weakly by 0.4 eV for each Pr, 0.25 for Nd and 0.1 for Sm, and too strongly by up to 0.1 for Tb to Er and 0.2 for Tm.", "The steps are smaller in alloys. The energy above competing phases mostly cancels these steps. A frozen 4f shell overstates the lanthanides' contraction. In our r²SCAN tests against measured cells, insulators' volumes were typically 2% too large with Pr or Nd and 1 to 2% too small with Dy to Tm, against 0.5% too large with Y, La or Lu.", "Our PAW files hold the 4f electrons of Nd in the core, as those of a trivalent ion, so its 4f moments and levels are left out unless a method treats that shell by name."]}, "notes": ["Nd is calculated as trivalent, with its 4f electrons held in the core, so their moment and levels are left out. Its PAW file is pslibrary's, regenerated by Quantum ESPRESSO 7.5's atomic code with an added f projector that was set by agreement with VASP.", "Holding 4f in the core leaves false steps in formation energy. Beyond La's own error against measurement, our sesquioxides in plain r²SCAN are bound too weakly by 0.4 eV for each Pr, 0.25 for Nd and 0.1 for Sm, and too strongly by up to 0.1 for Tb to Er and 0.2 for Tm. Gd's and Lu's, with 4f in the valence, are 0.15 and 0.2 too weak on that scale. The steps are smaller in alloys. The energy above competing phases mostly cancels these steps. A frozen 4f shell overstates the lanthanides' contraction. In our r²SCAN tests against measured cells, insulators' volumes were typically 2% too large with Pr or Nd and 1 to 2% too small with Dy to Tm, against 0.5% too large with Y, La or Lu."], "values": {"volume_Å3_per_atom": 16.98, "density_g_per_cm3": 7.74, "formation_energy_eV_per_atom": -1.666, "band_gap_eV": 0.08, "least_direct_gap_eV": 0.16, "magnetic_order_without_4f_moments": "none"}, "structure": {"cell": {"a": 5.14}, "sites": [["Nd", "4a", 0, 0, 0], ["N", "4b", 0.5, 0.5, 0.5]], "relaxed_in": "r²SCAN+rVV10", "starting_structure": "a measured one from the Crystallography Open Database", "before_relaxation": {"space_group": "Fm-3m", "cell": {"a": 5.132}, "sites": [["Nd", "4a", 0, 0, 0], ["N", "4b", 0.5, 0.5, 0.5]]}}, "measured": ["Measured at an unlisted temperature: a = 5.132 Å (Monatshefte für Chemie 111, 945, 1980; COD 1537963). The relaxed volume is 0.5% larger."], "notes_on_the_results": {"notes": ["Relaxed NdN: space group Fm-3m, 2 atoms in the primitive cell, 16.98 Å³ per atom, 7.74 g/cm³", "Neighbours: Nd has 6 N at 2.57 Å and 12 Nd at 3.63 Å [NdN₆ octahedron]. N has 6 Nd at 2.57 Å.", "Formation energy: −1.666 eV per atom, from double hcp Nd (space group P6_3/mmc) and N₂ molecules.", "Magnetism: no moments. No lower state came from starting with parallel spins. Nd's 4f moment is left out, since its 4f electrons are held in the core.", "Band gap (r²SCAN+rVV10): 0.08 eV, indirect, from Γ to X. The least direct gap is 0.16 eV, at X."]}, "run_times": {"this_calculation": ["Our DFT code, r²SCAN+rVV10 single point, 4 runs (2 atoms): from 4 s (7×7×7 k-mesh, spin-polarised) to 4 s (12×12×12 k-mesh, spin-polarised, light settings) on 4 vCPUs (AMD EPYC), summing to 16 s.", "Our DFT code, r²SCAN+rVV10 relaxation, 3 runs (2 atoms): from 4 s (8×8×8 k-mesh, 5 steps) to 5 s (18×18×18 k-mesh, 4 steps) on 4 vCPUs (AMD EPYC), summing to 14 s.", "Our DFT code, r²SCAN+rVV10 single point with band energies, 3 runs (2 atoms, 11×11×11 k-mesh): from 4 s (bands at 6 k-points) to 5 s (bands at 199 k-points) on 4 vCPUs (AMD EPYC), summing to 13 s.", "Together these used 2.9 vCPU-minutes."]}}